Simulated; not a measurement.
{"formula": "SiO2", "space_group": "C2/c", "property": "point defect", "of": {"defect": "Al on Si's site", "site": ["Si", "8f", 0.216, 0.4081, 0.4588]}, "method": {"name": "HSE06 supercell at one k-point, with the atoms held where r²SCAN left them after a search in PBEsol, and corrected for its size", "program": "VASP 6.6.1, with our DFT code for the band gap and the permittivities, and pydefect 0.10.1 for the correction", "known_error": "Only two deep acceptors' levels were checked, which were 0.06 and 0.13 eV deeper than measured; it binds localised holes less deeply than our study in r²SCAN, by up to 2 eV in the widest gaps."}, "notes": ["Only the nearest neighbours are listed, so longer bonds may be left out.", "The remaining notes are on the crystal's structure and ground state.", "The measured crystal that matches it was made under high pressure, and may be only metastable at normal pressure.", "A real form can lie above another if it is made at high pressure or temperature. DFT can also misrank two forms, as r²SCAN puts rutile above anatase, and hcp Co above bcc.", "The gap in r²SCAN is typically 20 to 30% too narrow, by our tests."], "caution": "Some of these results are doubtful; see the notes after them.", "values": {"host_band_gap_eV": 7.71, "stable_charges": [0, -1], "further_charges_may_be_stable": true, "transition_levels": [{"charges": "0/-1", "above_valence_band_eV": 1.19, "below_conduction_band_eV": 6.51}]}, "structure": {"cell": {"a": 7.148, "b": 12.396, "c": 7.134, "beta": 119.56}, "sites": [["Si", "8f", 0.1822, 0.1415, 0.0725], ["Si", "8f", 0.216, 0.4081, 0.4588], ["O", "4c", 0.25, 0.25, 0], ["O", "4e", 0, 0.3659, 0.25], ["O", "8f", 0.0759, 0.1261, 0.5606], ["O", "8f", 0.209, 0.4617, 0.977], ["O", "8f", 0.2343, 0.3536, 0.6721]], "relaxed_in": "r²SCAN", "starting_structure": "a measured one from the Crystallography Open Database"}, "ground_state": {"method": "r²SCAN", "program": "our DFT code", "energy_above_hull_meV_per_atom": 14, "magnetic_order": "none"}, "notes_on_the_results": {"notes": ["Charges from +3 to −1 were calculated, in a supercell of 96 atoms whose images lie 11.3 Å apart. There, at one mean-value k-point, away from Γ, VASP relaxed 21 defect structures with PBEsol, and then, with r²SCAN, the best at each charge that the defect held. A relaxation stops, often at its first step in the second functional, once it is predicted to gain under 4 meV more in the first or 8 meV in the second, and that gain is counted. One that runs out of steps may have up to 50 meV left. The size correction (after Kumagai and Oba) uses a static permittivity of 5.0 to 5.2 by axis. Of two sites it is on the one that is lowest at a charge of −1, by 0.01 eV in PBEsol. Its other charges were started only there, and on another site its levels may differ.", "VASP then ran HSE06 on two of the defect's structures and on the perfect cell, with the atoms held. Those are the states that were stable in r²SCAN or might become so, and the hybrid hasn't tested any other charge. The valence-band top is the perfect cell's highest level, moved by r²SCAN's step from its k-point to the true top, and the gap of 7.7 eV is HSE06's by our DFT code.", "As the Fermi level rises through the gap, the defect's charge goes from 0 to −1. (0/−1) lies 1.19 eV above the valence-band top and 6.51 eV below the conduction-band bottom. No positive state was found to be stable in the gap (but no starting structure put a second hole into the first one's distortion).", "Counting from the valence-band top, the study from r²SCAN's energies, in the same gap, has (0/−1) at 2.34 eV. That study's energy at a charge of 0 isn't plain r²SCAN's, whose self-interaction tends to spread a carrier. The trapped hole's energy is taken from its orbital, as calculated in the same structure without that carrier.", "At a charge of −1, it has 4 O at 1.71 to 1.74 Å, where Si had 4 O at 1.62 Å. At a charge of 0, with one unpaired electron and 73% of the atoms' spin on one O, it has 4 O at 1.69 to 1.87 Å, where Si had 4 O at 1.62 Å.", "With self-interaction taken out, the study in r²SCAN traps a hole 2.34 eV from the valence-band top, at a charge of 0. Methods can differ by half an eV or more on such a carrier, even on one structure.", "HSE06 often makes so wide a gap too narrow, by a few tenths of an eV or, in the widest, by over 2 eV, so levels may lie further from one edge or both than is given, and one just inside the true gap may be missed.", "The remaining notes are on the crystal's structure and ground state.", "The crystal lies 14 meV per atom above another structure of this formula, a measured one (COD 9005017) in space group P3_221."]}, "run_times": {"this_property": ["Our DFT code, r²SCAN single point (24 atoms, 40 k-points): 9 s on 4 vCPUs (Intel Xeon Platinum 8488C).", "Our DFT code, HSE06 single point with band energies (24 atoms, 3×3×3 k-mesh, bands at 1 k-point): 50 s on 16 vCPUs (Intel Xeon).", "Our DFT code, r²SCAN single point with band energies (24 atoms, 4×4×4 k-mesh, bands at 4 k-points): 15 s on 4 vCPUs (Intel Xeon 6975P-C).", "Our DFT code, r²SCAN DFPT Γ-point phonons, permittivity and Born charges with their ground state (24 atoms, 40 k-points, further k-points of its own for the field's response): 2.4 min on 4 vCPUs (Intel Xeon 6975P-C).", "pydefect, finite-size charge corrections, 32 runs: 2 to 3 s each on 4 vCPUs, summing to 69 s.", "Its runs, timed or not, include those on the perfect crystal, and the semilocal search for the defect's structures."]}}